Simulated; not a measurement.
{"formula": "C17H15BrO4", "space_group": "P-1", "property": "Bader charges", "method": {"name": "r²SCAN+rVV10, with Bader's analysis of the density", "program": "our DFT code", "known_error": "In our tests on over 100 crystals, our DFT code's and VASP's mean charges of an element differed by 0.01 e in the median, and by about 0.3 e at most, in perchlorates, where our DFT code's match a calculation with all the electrons."}, "notes": ["Sites are numbered by element in the order of the structure's list, and are given only where an element's atoms differ by 0.05 e or more.", "A Bader charge is not an oxidation state: in a salt it's usually smaller, and in an alloy it also counts how the atoms share the space.", "Our own script averages the atoms' charges, and gives any maximum of the density on a bond between two like atoms of a non-metal or metalloid to those atoms.", "The remaining notes are on the crystal's structure and ground state.", "In a crystal of molecules, the gap in r²SCAN+rVV10 was typically 35 to 45% narrower than by G₀W₀ in our tests."], "values": {"mean_charges_e": {"C": 0.21, "H": 0.07, "O": -1.16, "Br": -0.08}, "charges_of_unlike_sites_e": {"C1": -0.04, "C2": -0.05, "C3": 0.49, "C4": 1.01, "C5": -0.03, "C6": -0.06, "C7": -0.02, "C8": 0.01, "C9": 0.45, "C10": -0.04, "C11": -0.05, "C12": 0.5, "C13": 1.61, "C14": -0.01, "C15": -0.13, "C16": -0.02, "C17": 0.02, "H1": 0.05, "H2": 0.03, "H3": 0.07, "H4": 0.06, "H5": 0.05, "H6": 0.08, "H7": 0.12, "H8": 0.04, "H9": 0.02, "H10": 0.08, "H11": 0.11, "H12": 0.08, "H13": 0.05, "H14": 0.11, "H15": 0.09, "O1": -1.12, "O2": -1.15, "O3": -1.12, "O4": -1.23}, "mean_basin_volumes_Å3": {"C": 9.8, "H": 6.4, "O": 14.4, "Br": 36.3}}, "structure": {"cell": {"a": 7.874, "b": 9.901, "c": 10.303, "alpha": 112.35, "beta": 90.42, "gamma": 93.51}, "sites": [["C", "2i", 0.0539, 0.4012, 0.1628], ["C", "2i", 0.0655, 0.2503, 0.1105], ["C", "2i", 0.0907, 0.8516, 0.3721], ["C", "2i", 0.1439, 0.6507, 0.1682], ["C", "2i", 0.1584, 0.488, 0.1124], ["C", "2i", 0.18, 0.185, 0.0063], ["C", "2i", 0.2174, 0.3811, 0.4819], ["C", "2i", 0.225, 0.5309, 0.516], ["C", "2i", 0.2536, 0.9293, 0.3502], ["C", "2i", 0.2713, 0.4223, 0.007], ["C", "2i", 0.2818, 0.2712, 0.9538], ["C", "2i", 0.2867, 0.8737, 0.1943], ["C", "2i", 0.3045, 0.1643, 0.5293], ["C", "2i", 0.3079, 0.3232, 0.5633], ["C", "2i", 0.3249, 0.6211, 0.6317], ["C", "2i", 0.408, 0.4163, 0.679], ["C", "2i", 0.4177, 0.5664, 0.7138], ["H", "2i", -0.0154, 0.184, 0.1514], ["H", "2i", -0.0185, 0.8784, 0.3212], ["H", "2i", 0.0358, 0.5479, 0.7568], ["H", "2i", 0.0386, 0.6806, 0.1157], ["H", "2i", 0.0679, 0.8797, 0.4832], ["H", "2i", 0.1415, 0.3089, 0.3913], ["H", "2i", 0.1575, 0.5769, 0.4524], ["H", "2i", 0.1892, 0.0673, 0.9653], ["H", "2i", 0.1835, 0.9005, 0.1375], ["H", "2i", 0.3502, 0.4898, 0.9668], ["H", "2i", 0.3594, 0.9071, 0.406], ["H", "2i", 0.3679, 0.2215, 0.8701], ["H", "2i", 0.4077, 0.9204, 0.174], ["H", "2i", 0.4814, 0.3698, 0.7393], ["H", "2i", 0.4972, 0.6389, 0.8021], ["O", "2i", 0.1105, 0.6983, 0.3128], ["O", "2i", 0.2392, 0.0847, 0.3989], ["O", "2i", 0.2968, 0.7192, 0.1449], ["O", "2i", 0.3558, 0.11, 0.6085], ["Br", "2i", 0.3346, 0.8259, 0.6744]], "relaxed_in": "r²SCAN+rVV10", "starting_structure": "a measured one from the Crystallography Open Database"}, "ground_state": {"method": "r²SCAN+rVV10", "program": "our DFT code", "energy_above_hull_meV_per_atom": 231, "magnetic_order": "none"}, "notes_on_the_results": {"notes": ["The basins leave out 4% of the cell, where the density is under 0.001 electrons per bohr³.", "The remaining notes are on the crystal's structure and ground state.", "Its volume ends 7% smaller than in the measured structure from which it began. The calculation leaves out thermal and zero-point expansion."]}, "run_times": {"this_property": ["Our DFT code, r²SCAN+rVV10 single point with Bader charges (74 atoms, 60 k-points): 43 s on 16 vCPUs (AMD EPYC)."]}}